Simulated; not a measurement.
{"formula": "BaLa4Cu4FeO13", "space_group": "P4/m", "property": "Raman spectrum", "method": {"name": "harmonic modes at Γ, from force constants by displacements in r²SCAN+U", "program": "The DFT code, with our own scripts for the modes and their symmetries", "known_error": "In our tests on 8 metals, half of 23 measured Raman lines were met within 2.1%, but three were 13 to 15% off."}, "notes": ["Only a few kinds of bond are examined in naming a mode's motion, so it may also stretch others.", "The lines' areas aren't calculated.", "Scattering by magnons is left out.", "The k-points can move a metal's low modes far: in our tests a denser mesh raised one by half in one metal, and made a large imaginary one real in another.", "The remaining notes are on the crystal's structure and ground state.", "r²SCAN+U can choose the wrong magnetic order, or give one to a crystal that really has none."], "caution": "Some of these results are doubtful; see the notes after them.", "structure": {"cell": {"a": 8.601, "c": 3.917}, "sites": [["Ba", "1a", 0, 0, 0], ["La", "4j", 0.2114, 0.3741, 0], ["Cu", "4k", 0.0883, 0.6686, 0.5], ["Fe", "1d", 0.5, 0.5, 0.5], ["O", "1c", 0.5, 0.5, 0], ["O", "4j", 0.0877, 0.6587, 0], ["O", "4k", 0.1056, 0.2342, 0.5], ["O", "4k", 0.2763, 0.5568, 0.5]], "relaxed_in": "r²SCAN+U (U = 2.5 eV on Fe)", "starting_structure": "a calculated one from the Open Quantum Materials Database"}, "values": {"lines_allowed_by_symmetry": 25, "strongest_line_cm-1": null, "strongest_line_percent_of_area": null, "strongest_line_efficiency_1e-9_per_cm_per_sr": null, "total_efficiency_1e-9_per_cm_per_sr": null, "lines": [{"frequency_cm-1": 78, "symmetry": "Ag", "kinetic_energy_and_motion": "La 83%, Cu 16%"}, {"frequency_cm-1": 90, "symmetry": "Bg", "kinetic_energy_and_motion": "La 90%"}, {"frequency_cm-1": 96, "symmetry": "Eg", "kinetic_energy_and_motion": "La 95%"}, {"frequency_cm-1": 108, "symmetry": "Bg", "kinetic_energy_and_motion": "La 70%, O 21%"}, {"frequency_cm-1": 140, "symmetry": "Ag", "kinetic_energy_and_motion": "La 75%, O 22%"}, {"frequency_cm-1": 141, "symmetry": "Bg", "kinetic_energy_and_motion": "Cu 78%, O 18%"}, {"frequency_cm-1": 147, "symmetry": "Ag", "kinetic_energy_and_motion": "Cu 77%"}, {"frequency_cm-1": 156, "symmetry": "Eg", "kinetic_energy_and_motion": "Cu 71%, O 25%"}, {"frequency_cm-1": 178, "symmetry": "Bg", "kinetic_energy_and_motion": "Cu 58%, O 33%"}, {"frequency_cm-1": 184, "symmetry": "Ag", "kinetic_energy_and_motion": "Cu 59%, O 38%"}, {"frequency_cm-1": 219, "symmetry": "Bg", "kinetic_energy_and_motion": "O 75%, La 23%"}, {"frequency_cm-1": 228, "symmetry": "Ag", "kinetic_energy_and_motion": "O 78%, La 20%"}, {"frequency_cm-1": 265, "symmetry": "Ag", "kinetic_energy_and_motion": "O 97%"}, {"frequency_cm-1": 294, "symmetry": "Bg", "kinetic_energy_and_motion": "O 95%"}, {"frequency_cm-1": 299, "symmetry": "Eg", "kinetic_energy_and_motion": "O 98%"}, {"frequency_cm-1": 317, "symmetry": "Bg", "kinetic_energy_and_motion": "O 90%"}, {"frequency_cm-1": 341, "symmetry": "Ag", "kinetic_energy_and_motion": "O 85%"}, {"frequency_cm-1": 355, "symmetry": "Bg", "kinetic_energy_and_motion": "O 86%"}, {"frequency_cm-1": 357, "symmetry": "Eg", "kinetic_energy_and_motion": "O 84%, Cu 16%"}, {"frequency_cm-1": 401, "symmetry": "Ag", "kinetic_energy_and_motion": "O 92%"}, {"frequency_cm-1": 482, "symmetry": "Bg", "kinetic_energy_and_motion": "O 98%"}, {"frequency_cm-1": 505, "symmetry": "Ag", "kinetic_energy_and_motion": "O 87%; stretches Cu–O"}, {"frequency_cm-1": 535, "symmetry": "Eg", "kinetic_energy_and_motion": "O 90%; stretches Cu–O"}, {"frequency_cm-1": 572, "symmetry": "Bg", "kinetic_energy_and_motion": "O 80%, Cu 20%; stretches Cu–O"}, {"frequency_cm-1": 666, "symmetry": "Ag", "kinetic_energy_and_motion": "O 91%; stretches Cu–O and Fe–O"}], "optical_modes_by_where_symmetry_allows_them": {"Raman": "10Ag + 10Bg + 5Eg", "infrared": "7Au + 12Eu", "neither Raman nor infrared": "5Bu"}}, "ground_state": {"method": "r²SCAN+U", "program": "dft", "energy_above_hull_meV_per_atom": 0, "magnetic_order": "antiferromagnetic"}, "notes_on_the_results": {"notes": ["In r²SCAN+U the crystal has no gap, so any laser would be in resonance.", "A separate calculation of its harmonic spectrum, by frozen waves, found no imaginary mode at its own wavevectors.", "The remaining notes are on the crystal's structure and ground state.", "The ground state's Fermi level lies about 0.3 eV below a gap of about 0.5 eV, with 2 holes between them for every 46 atoms.", "The crystal comes out as a metal with its U, which suits insulators: a U favours moments, and an order of charges or orbitals that would open a gap can be missed."]}, "run_times": {"this_property": ["r²SCAN+U finite-difference Γ-point phonons with their ground state (46 atoms, 160 k-points, spin-polarised): 6.1 h on 32 vCPUs (Intel Xeon)."]}}